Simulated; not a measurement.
{"formula": "LaCu2Sb2O4Te2", "space_group": "I4/mmm", "property": "electric field gradients and quadrupole couplings", "method": {"name": "r²SCAN+rVV10", "program": "dft", "known_error": "In our tests on 74 crystals, 83 quadrupole couplings of various elements lay typically 10% from the measured ones, and within 25% four times in five, though small ones can be far off."}, "notes": ["The gradients are for atoms at rest. Vzz is the tensor's principal value of largest size. A coupling is the size of eQVzz/h, for the isotope's tabulated quadrupole moment Q (Stone, IAEA, INDC(NDS)-0833, 2021).", "Spin–orbit coupling is left out, which can move the gradients at and beside Sb and Te. In our tests it moved some heavy elements' by next to nothing, and Bi's in Bi₂Se₃ by over half."], "caution": "Some of these results are doubtful; see the notes after them.", "structure": {"cell": {"a": 3.892, "c": 26.271}, "sites": [["La", "2a", 0, 0, 0], ["Cu", "4d", 0, 0.5, 0.25], ["Sb", "4e", 0, 0, 0.4041], ["O", "8g", 0, 0.5, 0.0586], ["Te", "4e", 0, 0, 0.1848]], "relaxed_in": "r²SCAN+rVV10", "starting_structure": "a calculated one from the Alexandria database"}, "values": {"sites": {"La": {"Vzz_1e21_V_per_m2": -16.0, "asymmetry": 0.0, "isotope": "139La", "quadrupole_coupling_size_MHz": 79.5, "highest_NQR_line_MHz": 17.0}, "Cu": {"Vzz_1e21_V_per_m2": 0.68, "asymmetry": 0.0, "Vzz_axis": "along c", "isotope": "63Cu", "quadrupole_coupling_size_MHz": 3.63, "highest_NQR_line_MHz": 1.81}, "Sb": {"Vzz_1e21_V_per_m2": -18.9, "asymmetry": 0.0, "isotope": "121Sb", "quadrupole_coupling_size_MHz": 248, "highest_NQR_line_MHz": 74.4}, "O": {"Vzz_1e21_V_per_m2": 9.15, "asymmetry": 0.77, "isotope": "17O", "quadrupole_coupling_size_MHz": 5.66, "highest_NQR_line_MHz": 1.56}, "Te": {"Vzz_1e21_V_per_m2": -6.07, "asymmetry": 0.0}}}, "ground_state": {"method": "r²SCAN+rVV10", "program": "dft", "energy_above_hull_meV_per_atom": 46, "magnetic_order": "none"}, "notes_on_the_results": {"notes": ["At Cu, a coarser mesh of k-points changes the gradient by 5%.", "By Löwdin's projections, Cu's d orbitals hold 9.78 electrons, and dxy + dx²−y² − (dxz + dyz)/2 − dz² is +0.04, with z along the axis of Vzz. These counts move charge from anions to cations, so they compare only between sites with like neighbours, and to about 0.03 electron. A positive imbalance makes Vzz more positive, but uneven p orbitals, which aren't counted, often outweigh it.", "At La, Sb, O and Te, a coarser mesh of k-points may change the gradient by up to a quarter, or by 0.04 × 10²¹ V/m² where it is small."]}, "run_times": {"this_property": ["r²SCAN+rVV10 single point with electric field gradients (11 atoms, 1,024 k-points): 14 s on 16 vCPUs (AMD EPYC).", "r²SCAN+rVV10 single point with electric field gradients (11 atoms, 484 k-points): 33 s on 4 vCPUs (AMD EPYC).", "r²SCAN+rVV10 single point (11 atoms, 484 k-points): 42 s on 4 vCPUs (AMD EPYC).", "Together these used 8.7 vCPU-minutes."]}}